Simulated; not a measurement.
{"formula": "TaNi8Rh6", "space_group": "P-1", "property": "magnetic ground state among collinear orders", "method": {"name": "r²SCAN", "program": "dft", "known_error": "On metals of V to Ni other than oxides and halides in our tests, it told rightly whether a magnet has a net moment or is an antiferromagnet in 82 of 96, made strong magnets' net moments 14% too large on average, and gave moments to 13 of 22 that have no magnetic order. Its competing phases and elements may have used any of our builds. Put on one zero, their energies agreed within 0.13 meV per atom in nine of ten, but about one magnetic run in fifty ended in another state."}, "notes": ["The moments are spins alone, and a site's is that within a sphere whose radius is about 0.4 of its atom's shortest bond.", "A label such as Ni1 counts that element's sites, in the structure's order.", "The values with spin–orbit coupling rest on a further run, with no atom moved and the spins started along c. All the others leave it out.", "Moments that are too large can reverse the polarisation's sign, as they do in iron.", "In our tests r²SCAN made most magnetic metals' net moments too large, a few by over half. A weak moment can be several times too large, and even a large one may not be real."], "caution": "Some of these results are doubtful; see the notes after them.", "values": {"magnetic_order": "ferromagnetic", "kind_of_order_is_decided_in_this_method": true, "net_moment_μB_per_formula_unit": 8.69, "magnetisation_T": 0.54, "site_moments_μB": {"Ta": -0.17, "Ni1": 0.87, "Ni2": 0.78, "Ni3": 0.83, "Ni4": 0.65, "Rh1": 0.51, "Rh2": 0.58, "Rh3": 0.57}, "spin_polarisation_at_fermi_level_percent": -48, "with_spin_orbit": {"sizes_of_spin_moments_μB": {"Ta": 0.17, "Ni": {"from": 0.65, "to": 0.87}, "Rh": 0.55}, "net_spin_moment_μB_per_formula_unit": 8.64}, "without_it_on_the_same_k_points": {"sizes_of_spin_moments_μB": {"Ta": 0.17, "Ni": {"from": 0.66, "to": 0.87}, "Rh": 0.55}, "net_spin_moment_μB_per_formula_unit": 8.69}, "list_of_orders": [{"order": "parallel spins", "energy_meV_per_magnetic_atom": 0}, {"order": "spins opposed in none of the Ni2–Ni4 pairs at 2.53 Å, none of the Ni1–Rh3 pairs at 2.55 Å, all of the Ni4–Ni4 pairs at 2.57 Å, none of the Ni1–Ni1 pairs at 2.58 Å, none of the Ni1–Ni4 pairs at 2.59 Å and none of the Ni1–Ni2 pairs at 4.43 Å (0.5 μB on only 2/3 of the Rh)", "energy_meV_per_magnetic_atom": 16.9}, {"order": "spins opposed in none of the Ni1–Rh3 pairs at 2.55 Å, none of the Ni1–Ni1 pairs at 2.58 Å and all of the Ni1–Ni2 pairs at 4.43 Å (0.8 μB on only 3/4 of the Ni and 0.4 μB on only 2/3 of the Rh)", "energy_meV_per_magnetic_atom": 25}, {"order": "spins opposed in all of the Ni2–Ni4 pairs at 2.53 Å, none of the Ni1–Rh3 pairs at 2.55 Å, none of the Ni4–Ni4 pairs at 2.57 Å, none of the Ni1–Ni1 pairs at 2.58 Å, none of the Ni1–Ni4 pairs at 2.59 Å and all of the Ni1–Ni2 pairs at 4.43 Å (0.3 to 0.8 μB on Ni and 0.4 μB on only 1/3 of the Rh)", "energy_meV_per_magnetic_atom": 29}]}, "structure": {"cell": {"a": 4.54, "b": 6.847, "c": 6.861, "alpha": 95.01, "beta": 108.53, "gamma": 109.02}, "sites": [["Ta", "1a", 0, 0, 0], ["Ni", "2i", 0.0629, 0.4656, 0.3322], ["Ni", "2i", 0.2721, 0.8582, 0.3317], ["Ni", "2i", 0.3272, 0.3335, 0.6661], ["Ni", "2i", 0.3989, 0.8019, 0.0028], ["Rh", "2i", 0.1411, 0.9377, 0.6673], ["Rh", "2i", 0.1981, 0.4026, 0.9965], ["Rh", "2i", 0.4759, 0.2733, 0.339]], "relaxed_in": "r²SCAN", "starting_structure": "a calculated one from the Alexandria database"}, "ground_state": {"method": "r²SCAN", "program": "dft", "energy_above_hull_meV_per_atom": 89}, "notes_on_the_results": {"notes": ["By their coarse meshes of k-points, the list's energies can be several meV off.", "The polarisation is averaged over about 0.1 eV, and is negative since it favours the minority spin.", "This is the lowest state found from 46 collinear starts. The list's distances and energies, per Ni or Rh atom, are from rougher runs with fewer k-points, on the structure relaxed from parallel spins. With the two compared states relaxed and with the full k-points, the best other state lies 16.2 meV per Ni or Rh atom higher. The list leaves out further states, from +25 up."]}}